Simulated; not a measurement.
{"material": "A free film of polar orthorhombic (Pca2₁) HfO2 with (100) faces, 2 layers of cations thick, at its crystal's own lattice, bare", "series": ["A free film of polar orthorhombic (Pca2₁) HfO2 with (100) faces, at its crystal's own lattice, bare. What changes is the thickness.", "A free film of HfO2 with faces that come from the fluorite cube's {100}, 2 layers of cations thick, at its crystal's own lattice, bare. What changes is the phase and its face.", "A free film of a compound in the phase polar orthorhombic (Pca2₁) with (100) faces, 2 layers of cations thick, at its crystal's own lattice, bare. What changes is the compound.", "A free film of polar orthorhombic (Pca2₁) HfO2 with (100) faces, 2 layers of cations thick, bare. What changes is the strain.", "A free film of polar orthorhombic (Pca2₁) HfO2 with (100) faces, 2 layers of cations thick, at its crystal's own lattice, with both faces ended alike. What changes is the ending."], "method": "Plane-wave PAW DFT in VASP 6.6.1, with static nuclei and a 600 eV cutoff, on a neutral periodic film of Hf4O8 with 14 Å of vacuum and a dipole correction. It was cut from the crystal's r²SCAN+rVV10 structure (indexed on a cell of 5.225, 5.015 and 5.038 Å at 90.0°, 90.0° and 90.0°), with a face of 5.015 × 5.038 Å at 90.0°. Energies are on a 2×2 k-mesh that is shifted off Γ. Levels are on a 2×2 one with Γ, which can miss a band's edge, and so are HSE06's energies, as differences from r²SCAN+rVV10's. One-shot HSE06 is HSE06's energy and levels on r²SCAN+rVV10's orbitals, without self-consistency. There is no vibrational energy, substrate or electrode. The learned potential PET-MAD, with an electrostatic term of ours, relaxed 157 arrangements of a face on 1 cut between the layers of cations, with the inside held, and then 16 whole films. It also relaxed 12 starts made from the forms that like films take at another thickness or strain, in a smaller cell or in a like compound. With steps from PET-MAD, r²SCAN+rVV10 relaxed 5 structures, and this is the lowest. The others ended +0.00, +0.00, +0.02 and +1.89 eV from it. One that only DFT keeps may have little or no barrier against leaving its phase. No larger cell was searched, and no other phase unless this film or a like one fell into it. Every atom was free, with no symmetry. The other functionals' values are single points on that structure and on its crystal's. By our own marks, a film keeps its phase if at most a twentieth of its middle layers' bonds break, as few are new, and as vectors they lie within 0.35 Å of the crystal's on average. A bond that moves by over 1.2 Å counts as broken.", "known_errors": ["r²SCAN+rVV10's bare surface energies, as means over Wulff shapes, against 17 measured on oxides, nearly all by calorimetry on powders: 28% off on average (our mark is 25%), and 7 are too large in size; the changes between them are 79% off (mark 50%), and 37 of 49 go the right way. This missed our marks. The measurements disagree too: monoclinic ZrO2 has 3.45 J/m² by its heat of solution (Radha et al., 2009), and 1.93 by that of adsorbing water (Drazin and Castro, 2015).", "r²SCAN+rVV10's shifts of the outer atoms, against 18 from diffraction on TiO2, Al2O3, MgO and ZnO: 64% off on average (our mark is 40%), and 12 are too large in size; 16 of 18 have the right sign. This missed our marks.", "The crystals' ionisation energies in HSE06, one-shot or self-consistent, against 9 from photoemission on oxides and GaN: 7% off on average (our mark is 10%), and 3 are too large in size; the changes between them are 71% off (mark 50%), and 24 of 27 go the right way. This missed our marks.", "A search with twice the effort, from another seed, found a lower form, by over 0.02 J/m², in 0 of 40 bare films that keep their phase. The largest gain was 0.00 J/m², or 0% of their mean surface energy.", "The records give the forms so found, but a film with no such start may have missed as much.", "In PBEsol, Quantum ESPRESSO's energies for each area differ from VASP's by 1.1% on average, in 82 of our bare films.", "On average over the 348 of our bare HfO2 films that had both, one-shot HSE06 differs from self-consistent HSE06 by 0.3% in the energy for each area, +0.05 eV (+0.6%) in the ionisation energy and +0.13 eV (+2.5%) in the gap.", "Another code, our DFT code, with its own PAW files, puts the polar, antipolar and tetragonal crystals' r²SCAN+rVV10 energies over the monoclinic's within 2.1 meV per cation of VASP's, and within 3.5%."], "doubts": ["Some of these results are doubtful; see the notes after them."], "thickness_at_the_crystal's_density_nm": 0.52, "r²SCAN+rVV10_phase": "Of the 14 bonds that its middle has as cut, it has broken 3, and it has made 1 new. As vectors they lie 0.62 Å from the crystal's. The coordination there is 4.5. So it has left its phase, as it was cut.", "energies": {"about": "The film's energy over that of its crystal, for the area of its two faces, so it's their mean.", "excess_energy_J_per_m2": {"r²SCAN+rVV10": 1.733, "r²SCAN": 1.475, "PBEsol": 1.409, "LDA": 1.678, "one-shot HSE06": 1.301, "HSE06": 1.296, "spread_as_percent_of_the_main_value": 25}, "the_compound's_usual_phase": "monoclinic (P2₁/c)", "the_film's_energy_over_that_phase's_crystal_meV_per_cation": {"r²SCAN+rVV10": 1411.3, "r²SCAN": 1224.8, "PBEsol": 1170.8, "LDA": 1371.5, "one-shot HSE06": 1098.0, "HSE06": 1094.4}, "its_own_crystal's_part_of_that_meV_per_cation": {"r²SCAN+rVV10": 44.8, "r²SCAN": 61.7, "PBEsol": 60.0, "LDA": 48.6, "one-shot HSE06": 71.9, "HSE06": 72.4}}, "r²SCAN+rVV10_stress": {"about": "The film's stress beyond its crystal's, as the mean of its two faces. It's positive where a face would shrink, and x is along the cell's first axis.", "excess_stress_N_per_m": {"xx": 0.65, "yy": 0.81, "xy": -5.59}}, "levels_eV": {"the_top's_vacuum_over_the_bottom's": {"r²SCAN+rVV10": 0.0, "r²SCAN": 0.0, "PBEsol": 0.0, "LDA": 0.0, "HSE06": 0.0}, "about_the_edges": "Against the vacuum beside each face. The film's own edges are its last filled and first empty levels, wherever in the film they lie.", "the_film's_own_edges": {"r²SCAN+rVV10": {"top": {"ionisation_energy": 7.75, "electron_affinity": 3.1}, "bottom": {"ionisation_energy": 7.75, "electron_affinity": 3.1}, "gap": 4.65}, "one-shot HSE06": {"top": {"ionisation_energy": 8.52, "electron_affinity": 2.62}, "bottom": {"ionisation_energy": 8.52, "electron_affinity": 2.62}, "gap": 5.9}, "HSE06": {"top": {"ionisation_energy": 8.48, "electron_affinity": 2.69}, "bottom": {"ionisation_energy": 8.48, "electron_affinity": 2.69}, "gap": 5.79}}}, "r²SCAN+rVV10_structure": {"about": "Coordinations are Hoppe's effective ones, with their weighted bond lengths. An anion's charge is Bader's, with its hydrogens'. A face's anions are those down to 1.2 Å under its outer layer of cations.", "space_group_within_0.05_A": "P2_1/m", "its_cut_leaves_two_like_faces": true, "the_crystal": {"coordination": 6.8, "bond_A": 2.131, "bader_charge_e": 2.66, "anions": ["4 O on 3 cations at 2.10 Å, -1.32 e", "4 O on 4 cations at 2.17 Å, -1.34 e"]}, "layers_of_cations_from_the_top": {"coordination": [4.5, 4.5], "bond_A": [2.014, 2.014], "bader_charge_e": [2.58, 2.58]}, "spacings_between_them_A": [2.709], "their_changes_from_the_crystal's_percent": [3.7], "each_face's_anions_and_any_foreign_ones_inside": {"top": ["2 O on 2 cations at 2.00 Å, -1.27 e", "2 O on 3 cations at 2.09 Å, -1.31 e"], "bottom": ["2 O on 2 cations at 2.00 Å, -1.27 e", "2 O on 3 cations at 2.09 Å, -1.31 e"]}, "cell_A": [[5.015, 0.0, 0.0], [0.0, 5.038, 0.0], [0.0, 0.0, 18.5]], "fractional_positions": {"O": "0.5220 0.9849 0.6226; 0.0220 0.4849 0.6226; 0.5014 0.5059 0.5256; 0.0014 0.0060 0.5256; 0.4715 0.0371 0.4744; 0.9714 0.5372 0.4744; 0.4508 0.5580 0.3775; 0.9508 0.0580 0.3774", "Hf": "0.2762 0.2313 0.5732; 0.7762 0.7313 0.5732; 0.6967 0.3118 0.4268; 0.1967 0.8118 0.4268"}}, "notes_on_the_results": {"doubts": ["This film has left the phase that it was cut from, so its values are those of what it became, and its energy for each area isn't that phase's surface energy. "]}, "run_times": ["a crystal's r²SCAN+rVV10 relaxation in VASP, with steps from PET-MAD, 6 runs (12 atoms): 264 to 519 s each on 8 vCPUs (AMD EPYC).", "a search of the faces with the learned potential PET-MAD, 2 runs (12 atoms): 44 to 123 s each on 16 vCPUs (Intel Xeon).", "a film's r²SCAN+rVV10 relaxation in VASP, with steps from PET-MAD, 5 runs (12 atoms): 207 to 1,000 s each on 8 vCPUs (Intel Xeon).", "relaxations with the learned potential PET-MAD (12 atoms): 44 s on 8 vCPUs (AMD EPYC).", "a film's single points in VASP, in r²SCAN+rVV10, r²SCAN, PBEsol and the LDA, with Bader's charges by critic2 (12 atoms): 175 s on 8 vCPUs (Intel Xeon).", "a film's one-shot HSE06 single point in VASP, after one in r²SCAN+rVV10 (12 atoms): 96 s on 16 vCPUs (AMD EPYC).", "a film's HSE06 single point in VASP, after one in r²SCAN+rVV10 (12 atoms): 384 s on 16 vCPUs (AMD EPYC).", "a crystal's single points in VASP, in r²SCAN+rVV10, r²SCAN, PBEsol and the LDA, with Bader's charges by critic2, 2 runs (12 atoms): 174 to 257 s each on 8 vCPUs (AMD EPYC).", "a crystal's one-shot HSE06 single point in VASP, after one in r²SCAN+rVV10, 3 runs (12 atoms): 95 to 135 s each on 8 vCPUs (AMD EPYC).", "a crystal's HSE06 single point in VASP, after one in r²SCAN+rVV10 (12 atoms): 544 s on 16 vCPUs (AMD EPYC).", "a crystal's HSE06 single point in VASP, after one in r²SCAN+rVV10, 2 runs (12 atoms): 583 to 599 s each on 32 vCPUs (AMD EPYC).", "a crystal's r²SCAN+rVV10 relaxation in VASP, with steps from PET-MAD, 3 runs (12 to 24 atoms): 415 to 482 s each on 16 vCPUs (AMD EPYC).", "a crystal's single points in VASP, in r²SCAN+rVV10, r²SCAN, PBEsol and the LDA, with Bader's charges by critic2 (12 atoms): 176 s on 16 vCPUs (AMD EPYC)."]}